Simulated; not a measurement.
{"formula": "Ag3MgF7", "space_group": "C2/m", "property": "infrared spectrum", "method": {"name": "r²SCAN, from the harmonic vibrations at Γ and the Born charges, with those charges from Berry phases, and with the electronic permittivity in HSE06", "program": "dft", "known_error": "In our tests of r²SCAN on 200 measured infrared and Raman lines of 41 crystals, half of the frequencies were within 1.6% and nine in ten within 7%, soft ones worst, but no intensity was compared with a measurement; none of those tests was on a magnet."}, "notes": ["In our tests HSE06's electronic permittivity was 5% below the measured one in MnO, and 7 to 25% below PBEsol+U's in four oxides.", "By symmetry, the optical modes are 6Ag + 6Bg, seen in Raman spectra alone; and 7Au + 11Bu, seen in infrared spectra alone.", "Only a few kinds of bond are examined in naming a mode's motion, so it may also stretch others.", "The magnetic order has less symmetry than the atoms, and the modes are averaged over its domains, so any splitting that it causes is left out.", "The lines are at their harmonic, transverse frequencies. Stability away from Γ wasn't calculated. Intensities are areas, averaged over directions and for a mole of the formula as it's written. A relative one has the largest as 100, and is null where symmetry forbids the line. Brackets give the direction of the field that is absorbed. Only the main shares of the kinetic energy are given.", "The remaining notes are on the crystal's structure and ground state.", "r²SCAN can choose the wrong magnetic order, or give one to a crystal that really has none."], "caution": "Some of these results are doubtful; see the notes after them.", "structure": {"cell": {"a": 7.498, "b": 7.769, "c": 5.498, "beta": 113.63}, "sites": [["Ag", "2a", 0, 0, 0], ["Ag", "4h", 0, 0.2765, 0.5], ["Mg", "2b", 0, 0.5, 0], ["F", "2c", 0, 0, 0.5], ["F", "4i", 0.3342, 0, 0.2029], ["F", "8j", 0.1381, 0.3042, 0.2402]], "relaxed_in": "r²SCAN", "starting_structure": "a calculated one from the Alexandria database"}, "values": {"infrared_active_lines": 18, "strongest_line_cm-1": 405, "its_intensity_km_per_mol": 644, "total_intensity_km_per_mol": 3083, "highest_polar_longitudinal_frequency_cm-1": 532, "lines": [{"frequency_cm-1": 18, "symmetry": "Bu (⊥ b)", "relative_intensity": 25, "raman_active": false, "kinetic_energy": "F 78%, Ag 22%"}, {"frequency_cm-1": 52, "symmetry": "Bg", "relative_intensity": null, "raman_active": true, "kinetic_energy": "Ag 83%, F 17%"}, {"frequency_cm-1": 59, "symmetry": "Bu (⊥ b)", "relative_intensity": 2, "raman_active": false, "kinetic_energy": "Ag 79%, F 19%"}, {"frequency_cm-1": 60, "symmetry": "Au (∥ b)", "relative_intensity": 5, "raman_active": false, "kinetic_energy": "Ag 93%"}, {"frequency_cm-1": 89, "symmetry": "Bu (⊥ b)", "relative_intensity": 11, "raman_active": false, "kinetic_energy": "F 72%, Ag 27%"}, {"frequency_cm-1": 98, "symmetry": "Bg", "relative_intensity": null, "raman_active": true, "kinetic_energy": "Ag 73%, F 27%"}, {"frequency_cm-1": 115, "symmetry": "Bu (⊥ b)", "relative_intensity": 5, "raman_active": false, "kinetic_energy": "Ag 63%, F 35%"}, {"frequency_cm-1": 123, "symmetry": "Bg", "relative_intensity": null, "raman_active": true, "kinetic_energy": "F 97%"}, {"frequency_cm-1": 148, "symmetry": "Ag", "relative_intensity": null, "raman_active": true, "kinetic_energy": "Ag 67%, F 33%"}, {"frequency_cm-1": 156, "symmetry": "Bu (⊥ b)", "relative_intensity": 3, "raman_active": false, "kinetic_energy": "F 72%, Mg 20%"}, {"frequency_cm-1": 173, "symmetry": "Au (∥ b)", "relative_intensity": 35, "raman_active": false, "kinetic_energy": "F 64%, Ag 28%"}, {"frequency_cm-1": 186, "symmetry": "Bu (⊥ b)", "relative_intensity": 14, "raman_active": false, "kinetic_energy": "F 65%, Ag 22%", "motion": "stretches Ag–F"}, {"frequency_cm-1": 207, "symmetry": "Bg", "relative_intensity": null, "raman_active": true, "kinetic_energy": "F 81%, Ag 19%", "motion": "stretches Ag–F"}, {"frequency_cm-1": 210, "symmetry": "Au (∥ b)", "relative_intensity": 1, "raman_active": false, "kinetic_energy": "F 89%"}, {"frequency_cm-1": 212, "symmetry": "Bu (⊥ b)", "relative_intensity": 30, "raman_active": false, "kinetic_energy": "F 81%, Ag 15%"}, {"frequency_cm-1": 214, "symmetry": "Ag", "relative_intensity": null, "raman_active": true, "kinetic_energy": "F 82%, Ag 18%"}, {"frequency_cm-1": 235, "symmetry": "Ag", "relative_intensity": null, "raman_active": true, "kinetic_energy": "F 86%", "motion": "stretches Ag–F"}, {"frequency_cm-1": 285, "symmetry": "Ag", "relative_intensity": null, "raman_active": true, "kinetic_energy": "F 100%"}, {"frequency_cm-1": 292, "symmetry": "Au (∥ b)", "relative_intensity": 98, "raman_active": false, "kinetic_energy": "F 77%, Mg 21%", "motion": "stretches Ag–F"}, {"frequency_cm-1": 308, "symmetry": "Bu (⊥ b)", "relative_intensity": 11, "raman_active": false, "kinetic_energy": "F 61%, Mg 30%", "motion": "stretches Ag–F"}, {"frequency_cm-1": 321, "symmetry": "Bg", "relative_intensity": null, "raman_active": true, "kinetic_energy": "F 99%"}, {"frequency_cm-1": 324, "symmetry": "Au (∥ b)", "relative_intensity": 16, "raman_active": false, "kinetic_energy": "F 95%", "motion": "stretches Ag–F"}, {"frequency_cm-1": 354, "symmetry": "Ag", "relative_intensity": null, "raman_active": true, "kinetic_energy": "F 100%", "motion": "stretches Ag–F"}, {"frequency_cm-1": 358, "symmetry": "Bu (⊥ b)", "relative_intensity": 42, "raman_active": false, "kinetic_energy": "Mg 52%, F 47%", "motion": "stretches Mg–F"}, {"frequency_cm-1": 387, "symmetry": "Au (∥ b)", "relative_intensity": 4, "raman_active": false, "kinetic_energy": "F 85%", "motion": "stretches Ag–F"}, {"frequency_cm-1": 405, "symmetry": "Bu (⊥ b)", "relative_intensity": 100, "raman_active": false, "kinetic_energy": "F 69%, Ag 18%", "motion": "stretches Ag–F"}, {"frequency_cm-1": 407, "symmetry": "Bg", "relative_intensity": null, "raman_active": true, "kinetic_energy": "F 79%, Ag 21%", "motion": "stretches Ag–F"}, {"frequency_cm-1": 414, "symmetry": "Ag", "relative_intensity": null, "raman_active": true, "kinetic_energy": "F 100%", "motion": "stretches Mg–F"}, {"frequency_cm-1": 415, "symmetry": "Au (∥ b)", "relative_intensity": 51, "raman_active": false, "kinetic_energy": "F 55%, Mg 44%", "motion": "stretches Mg–F"}, {"frequency_cm-1": 461, "symmetry": "Bu (⊥ b)", "relative_intensity": 27, "raman_active": false, "kinetic_energy": "Mg 52%, F 46%", "motion": "stretches Mg–F"}]}, "ground_state": {"method": "r²SCAN", "program": "dft", "energy_above_hull_meV_per_atom": 74, "magnetic_order": "antiferromagnetic"}, "notes_on_the_results": {"notes": ["The second strongest line, at 292 cm⁻¹, is 98% as strong as the strongest, so a small error could make them change places.", "The Born charges, as means over directions and each element's atoms, are 2.12 for Ag, 2.24 for Mg and −1.23 for F. A line's dipole needn't follow from the mean Born charges, since their principal values run from 0.93 to 2.84 for Ag, from 1.16 to 2.93 for Mg and from −2.24 to −0.62 for F.", "The polar mode at 18 cm⁻¹ is so soft that a small error in the forces would move it far.", "The lowest vibration at Γ, at 18 cm⁻¹, is too near zero to tell whether the crystal would distort.", "The remaining notes are on the crystal's structure and ground state.", "The crystal's relaxation began in space group Cm with 11 atoms in the primitive cell, and ended within 0.03 Å of the higher symmetry of space group C2/m.", "Started from a learned potential's guess instead, DFT relaxes the crystal into another form, with space group P-1 and 13.52 Å³ per atom, which is 5 meV per atom lower, and which the energy above the hull doesn't count.", "Without a U, the gap in r²SCAN of a compound with moments on an open d shell can be several times too narrow."]}, "run_times": {"this_property": ["r²SCAN finite-difference Γ-point phonons with their ground state, 2 runs (11 atoms, spin-polarised): 17 min (245 k-points) and 61 min (1,053 k-points) on 16 vCPUs (Intel Xeon).", "r²SCAN single point with Berry-phase polarisation, 39 runs (11 atoms, 7×7×7 k-mesh, spin-polarised): 16 to 64 s each on 16 vCPUs, summing to 26 min.", "HSE06 single point (11 atoms, 60 k-points, spin-polarised): 44 s on 16 vCPUs (Intel Xeon).", "HSE06 DFPT permittivity and Born charges with their ground state (11 atoms, 60 k-points, further k-points of its own for the field's response, spin-polarised): 12 min on 32 vCPUs (Intel Xeon).", "Together these used 34 vCPU-hours."]}}